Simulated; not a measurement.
{"formula": "YRu2Al2B", "space_group": "P4/mmm", "property": "electron–phonon coupling and superconductivity", "method": {"name": "Harmonic phonons and their coupling to the electrons by linear response in r²SCAN, without spin–orbit coupling, and then the isotropic Eliashberg equations, with an assumed μ* of 0.13, the conventional value (arXiv:cond-mat/9604124), which we take at the phonons' root mean square energy", "program": "dft", "known_error": "In our tests on 39 superconductors it gave 0.3 to 5.5 times the measured transition temperature, and typically 1.3 times, on 20 its λ was typically 1.5 times the value inferred from experiment, and a few metals that hardly superconduct, or don't, got transitions of up to 12 K."}, "notes": ["The mesh of phonons stands for a supercell 13 Å wide. The electrons' smearing of 0.4 eV, with which the phonons were calculated, can hide a weak charge-density wave. For the sums over the Fermi surface, the phonons and their coupling were interpolated onto a much denser mesh.", "A transition temperature of zero means that none was found down to 0.1 K.", "Our own script gets the gap at 0 K, which is Δ and not 2Δ, from the isotropic transition by Mitrović's fit, the coherence length from that gap, and the penetration depth from λ and the plasma energy, as means over directions for a crystal without defects."], "caution": "Some of these results are doubtful; see the notes after them.", "structure": {"cell": {"a": 4.175, "c": 5.44}, "sites": [["Y", "1a", 0, 0, 0], ["Ru", "2e", 0, 0.5, 0.5], ["Al", "2h", 0.5, 0.5, 0.2403], ["B", "1b", 0, 0, 0.5]], "relaxed_in": "r²SCAN", "starting_structure": "a calculated one, made by putting other elements into a structure from the Materials Project or the Crystallography Open Database and relaxing it with the learned potential PET-OMat"}, "values": {"electron_phonon_coupling_lambda": 0.38, "lambda_by_the_element_that_moves": {"Y": 0.11, "Ru": 0.17, "Al": 0.08, "B": 0.03}, "three_lowest_branches_share_of_lambda_percent": 36, "most_strongly_coupled_share_of_the_zone_that_gives_half_of_lambda_percent": 43, "superconducting_temperature_K": 0.26, "superconducting_temperature_at_other_mu_star_K": {"0.10": 0.65, "0.16": 0}, "superconducting_temperature_anisotropic_K": 0.48, "superconducting_temperature_by_mcmillans_formula_K": 0.3, "superconducting_temperature_by_allen_and_dynes_formula_K": 0.3, "superconducting_gap_meV": 0.039, "london_penetration_depth_nm": 59, "coherence_length_nm": 1800, "sommerfeld_coefficient_with_phonon_enhancement_mJ_per_K2_per_mol_of_formula_units": 8.2, "states_of_both_spins_at_fermi_level_per_eV_per_atom": 0.42, "plasma_energy_eV": 3.9, "root_mean_square_fermi_speed_1e6_m_per_s": 0.47, "coupling_weighted_logarithmic_mean_phonon_energy_meV": 20, "coupling_weighted_root_mean_square_phonon_energy_meV": 28, "lambda_times_mean_square_phonon_energy_meV2": 300, "phonon_energy_below_which_half_of_lambda_lies_meV": 16, "highest_phonon_energy_meV": 88}, "ground_state": {"method": "r²SCAN", "program": "dft", "energy_above_hull_meV_per_atom": 3, "magnetic_order": "none"}, "notes_on_the_results": {"notes": ["The density of states is averaged over much less than 0.1 eV, and a mean over that range differs from it.", "The anisotropic transition temperature is from equations that let the gap vary over the Fermi surface, and follow the density of states away from the Fermi level. At a quarter of that temperature, the middle 90% of the states at the Fermi level have gaps of 0.034 to 0.096 meV, a spread of 101% of their mean. With a transition under 1 K, that spread is unsure, and isn't among the values.", "With an eighth of the points on the mesh for the Fermi surface, λ comes out within 1%, and the transition within 0.1 K. The full mesh's density of states is within 3% of the converged one. The phonons' own mesh wasn't refined. The phonons were calculated directly at none of the wavevectors that would double the primitive cell, so an instability there could be missed."]}, "run_times": {"this_property": ["r²SCAN single point, 2 runs (6 atoms): 5 s (96 k-points) and 15 s (864 k-points) on 4 vCPUs (Intel Xeon).", "r²SCAN relaxation (6 atoms, 392 k-points, 3 steps): 14 s on 4 vCPUs (Intel Xeon).", "r²SCAN DFPT electron–phonon coupling with its ground state, Boltzmann resistivity and Eliashberg equations (6 atoms, 9×9×9 k-mesh, 3×3×3 q-mesh, 20×20×20 fine k- and q-mesh): 4.6 min on 60 vCPUs (Intel Xeon).", "Together these used 4.7 vCPU-hours."]}}